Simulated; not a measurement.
{"formula": "CsAgHgS2", "space_group": "Cmme", "property": "effective masses", "method": {"name": "r²SCAN+rVV10 without spin–orbit coupling or phonons, as the bare bands' conductivity masses, averaged over each edge's carriers at 300 K", "program": "The DFT code and BoltzTraP2 26.3.1", "known_error": "In our tests against HSE06 with spin–orbit coupling, r²SCAN's mean masses were 8% off for the electrons of 12 semiconductors and 13% off for the holes of nine, which were mostly too light."}, "notes": ["A carrier's mass is the harmonic mean over directions.", "The distance to the next band is the least at one k-point, among the states within 0.1 eV of the edge.", "Coordinates of k are in the reciprocal axes of the conventional cell.", "The remaining notes are on the crystal's structure and ground state.", "r²SCAN+rVV10 puts Cu's and Ag's filled d levels too high, so such a compound's gap is typically 0.6 to 1.1 eV too narrow, and can close."], "values": {"electron_mass_mₑ": 0.38, "electron_masses_by_direction_mₑ": {"along b": 0.26, "along a": 0.44, "along c": 0.54}, "electron_density_of_states_mass_mₑ": 0.38, "effective_density_of_conduction_states_at_300_K_per_cm3": 5.8e+18, "conduction_bottom_at": "Γ", "distance_to_the_next_conduction_band_eV": 0.54, "hole_mass_mₑ": 0.85, "hole_masses_by_direction_mₑ": {"along b": 0.55, "along a": 0.94, "along c": 1.5}, "hole_density_of_states_mass_mₑ": 0.88, "effective_density_of_valence_states_at_300_K_per_cm3": 2.1e+19, "valence_top_at": "zone-boundary point k = (0, 0, 0.5)", "distance_to_the_next_valence_band_eV": 0.29}, "structure": {"cell": {"a": 6.406, "b": 13.988, "c": 6.214}, "sites": [["Cs", "4g", 0, 0.25, 0.2394], ["Ag", "4c", 0, 0, 0], ["Hg", "4b", 0.25, 0, 0.5], ["S", "8m", 0, 0.1128, 0.7172]], "relaxed_in": "r²SCAN+rVV10", "starting_structure": "a calculated one, made by putting other elements into a structure from the Materials Project or the Crystallography Open Database and relaxing it with the learned potential PET-OMat"}, "ground_state": {"method": "r²SCAN+rVV10", "program": "dft", "energy_above_hull_meV_per_atom": 33, "magnetic_order": "none"}, "notes_on_the_results": {"notes": ["The remaining notes are on the crystal's structure and ground state.", "The crystal lies 33 meV per atom above another structure of this formula, one from Alexandria in space group Cmme too but with its atoms arranged differently."]}, "run_times": {"this_property": ["r²SCAN+rVV10 single point with band energies (10 atoms, 36 k-points, bands at 42 k-points): 18 s on 4 vCPUs (Intel Xeon).", "r²SCAN+rVV10 single point with band energies, 5 runs (10 atoms, 36 k-points): from 11 s (bands at 185 k-points) to 18 s (bands at 142 k-points) on 16 vCPUs, summing to 72 s.", "BoltzTraP2, band interpolation and Boltzmann transport (10 atoms, 4 bands, 440 irreducible k-points): 14 s on 4 vCPUs (AMD EPYC).", "Together these used 21 vCPU-minutes."]}}